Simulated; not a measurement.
{"reaction": "Ti(NMe2)3(NSi2H6) → Ti(NMe2)3 + NSi2H6", "what": "Loss of NSi2H6 from tris(dimethylamido)(disilylamido)titanium as a radical, in the gas", "ligands": {"NMe2": "dimethylamido", "NSi2H6": "disilylamido"}, "about": "Each species is calculated as one uncharged molecule in vacuum, in its lowest form found, whatever its form in a real solid, liquid or vapour. Molecules are chosen to fill series, and some have never been made.", "series": ["Loss of NSi2H6 from M(NMe2)3(NSi2H6) as a radical, in the gas", "Loss of X from Ti(NMe2)3X as a radical, in the gas"], "method": {"program": "The DFT code, in Gaussian basis sets, with all electrons and scalar relativity (X2C).", "structures": "Shapes, conformers and spins were searched with the learned potential OrbMol-v2. The lowest few of each spin were then relaxed in PBE0-D3(BJ), which also gave the harmonic vibrations. That used x2c-TZVPPall on C and H, and the energies' basis on other atoms.", "energies": "Single points on those structures, each with a search for lower electronic states, in x2c-TZVPPall (quadruple zeta from K on) with added diffuse functions, and with no counterpoise correction. Open shells are unrestricted, and so is a singlet where that lowers it. Each species has the spin that is lowest in ωB97M-V, which is the main method. ωB97M(2) is a double hybrid. Its second-order term can fail badly for a partly filled d shell, above all in the first row.", "CCSD(T)": "On restricted Hartree–Fock orbitals, in x2c-TZVPPall, plus MP2's change on going to x2c-QZVPPall with added diffuse functions. Hf to Hg instead have cc-pwCVTZ-PP and cc-pwCVQZ-PP, with core potentials. The valence is correlated, with any shells just under it, and the rest is frozen. It isn't extrapolated to a complete basis.", "thermal_terms": "An ideal gas at 1 bar, of rigid rotors with PBE0-D3(BJ)'s unscaled harmonic vibrations. The entropy of modes under about 100 cm⁻¹ is damped by Grimme's formula. Only one conformer counts, so entropies and free energies of floppy molecules are rough. All the methods share these terms, and the spin–orbit shift.", "charges_and_bond_orders": "Intrinsic charges and spin populations come from the DFT code's own form of intrinsic atomic orbitals, and bond orders are Wiberg–Mayer indices in similar orbitals.", "spin_orbit_coupling": "Only degenerate radicals' first-order lowering is counted, from their PBE0 orbitals, or for a free atom from the DFT code's built-in PBE atom."}, "check_against_measurements": "This reaction counts as unchecked, as the check had too few cases like it. On 30 measured transition metals' bond enthalpies (nearly all to F, Cl or methyl, and none of them to Zr or Hf), ωB97M-V is off by a mean of 18 kJ/mol (4.8%), and passes the marks that were set beforehand.", "check_of_the_search": "Of 139 random reactions that were searched again, with 2.5 times the effort and other random starts, 0 of 263 species and 2 of 32 saddles came out over 4 kJ/mol lower. The largest fall in a barrier was 41 kJ/mol (13%). The reaction enthalpies moved by a mean of 0.1 kJ/mol (0.04%). That leaves out 1 whose repeat hadn't ended.", "doubts": ["Some of these results are doubtful; see the notes after them."], "products_less_reactants": {"enthalpy_at_298_K_kJ_per_mol": {"ωB97M-V": 415.8, "PBE0-D3(BJ)": 415.9, "r²SCAN-D4": 419.0, "ωB97M(2)": 442.4, "CCSD(T)": 450.6}, "agreement": "The 5 values agree on its sign. They span 35 kJ/mol, or 8% of ωB97M-V's.", "its_parts_kJ_per_mol": {"ωB97M-V electronic energy": 426.2, "spin–orbit shift": 0.0, "PBE0-D3(BJ) zero-point energy": -12.5, "heating to 298 K": 2.1}, "PBE0-D3(BJ)_entropy_at_298_K_J_per_mol_K": 199, "ωB97M-V_Gibbs_energy_at_1_bar_kJ_per_mol": {"298 K": 357, "500 K": 316, "700 K": 277}, "D3(BJ)_dispersion's_part_of_PBE0's_value_kJ_per_mol": 35.7}, "the_broken_bond_in_PBE0-D3(BJ)": {"ligand": "NSi2H6", "distances_Å": {"Ti–N": 1.939}, "bond_order": 0.82, "relaxed_force_constant_N_per_m": 239, "ligand's_intrinsic_charge_e": -0.47, "ligand's_Bader_charge_e": -0.62, "electronic_energy_to_part_the_unrelaxed_fragments_kJ_per_mol": 462, "their_relaxation_afterwards_kJ_per_mol": {"the rest": -27, "the ligand": -9}}, "ceilings_on_the_rate": {"method": "A rough ceiling, as no path was searched: the equilibrium constant, times the rate at which the two products would rejoin if every collision of hard spheres 5 Å across did so, and at most kT/h. A barrier to rejoining, a change of spin or the need to line up makes the real rate lower, perhaps by powers of ten. It's the forward rate alone, in the high-pressure limit, so a small molecule at a reactor's pressure can be far slower, and a surface far faster. The rates aren't checked against measurements, and an error of 10 kJ/mol changes one 8-fold at 300 °C. The methods share their entropies, whose error can be tenfold too, and isn't in the spread.", "200 °C": {"log10_of_the_rate_per_s": {"ωB97M-V": -25.8, "PBE0-D3(BJ)": -25.8, "r²SCAN-D4": -26.1, "ωB97M(2)": -28.7, "CCSD(T)": -29.6}, "spread_across_methods_in_powers_of_ten": 3.8, "in_ωB97M-V": {"set_by": "the products' parting", "ΔH_kJ_per_mol": 414, "log10_of_the_prefactor_of_exp(−ΔH/RT)_per_s": 19.9}}, "300 °C": {"log10_of_the_rate_per_s": {"ωB97M-V": -17.8, "PBE0-D3(BJ)": -17.8, "r²SCAN-D4": -18.1, "ωB97M(2)": -20.3, "CCSD(T)": -21.0}, "spread_across_methods_in_powers_of_ten": 3.2, "in_ωB97M-V": {"set_by": "the products' parting", "ΔH_kJ_per_mol": 413, "log10_of_the_prefactor_of_exp(−ΔH/RT)_per_s": 19.8}}, "400 °C": {"log10_of_the_rate_per_s": {"ωB97M-V": -12.3, "PBE0-D3(BJ)": -12.3, "r²SCAN-D4": -12.5, "ωB97M(2)": -14.3, "CCSD(T)": -15.0}, "spread_across_methods_in_powers_of_ten": 2.7, "in_ωB97M-V": {"set_by": "the products' parting", "ΔH_kJ_per_mol": 412, "log10_of_the_prefactor_of_exp(−ΔH/RT)_per_s": 19.7}}}, "species": [{"species": "Ti(NMe2)3(NSi2H6)", "name": "tris(dimethylamido)(disilylamido)titanium", "formula": "C6H24N4Si2Ti", "spin": "singlet", "starts_relaxed": {"by the learned potential": 32, "by DFT, until clearly higher": 2}, "in_PBE0-D3(BJ)": {"bonds_to_the_centre": [{"ligand": "NMe2", "count": 2, "distances_Å": {"Ti–N": 1.885}, "bond_order": 1.0, "relaxed_force_constant_N_per_m": 313, "ligand's_intrinsic_charge_e": -0.29}, {"ligand": "NMe2", "count": 1, "distances_Å": {"Ti–N": 1.901}, "bond_order": 0.96, "relaxed_force_constant_N_per_m": 311, "ligand's_intrinsic_charge_e": -0.29}, {"ligand": "NSi2H6", "count": 1, "distances_Å": {"Ti–N": 1.939}, "bond_order": 0.82, "relaxed_force_constant_N_per_m": 239, "ligand's_intrinsic_charge_e": -0.47}], "angles_degrees": {"N–Ti–N": [105, 108, 110, 111]}, "centre's_charge_e": {"intrinsic": 1.34, "Bader": 2.12}, "dipole_moment_D": 2.73, "highest_filled_level_eV": -6.11, "orbital_gap_eV": 5.22, "zero_point_energy_kJ_per_mol": 792.1, "entropy_at_298_K_J_per_mol_K": 644, "strongest_harmonic_infrared_bands_[cm⁻¹,km/mol]": [[881, 578], [944, 468], [989, 553], [2193, 316], [2977, 558]], "atoms_Å": "Ti 0.000 0.000 0.000; C 2.748 -0.084 0.653; N 1.437 -0.428 1.142; C 1.449 -1.004 2.459; H 2.686 0.373 -0.341; H 3.252 0.636 1.313; H 3.396 -0.968 0.569; H 1.897 -0.319 3.192; H 0.435 -1.231 2.788; H 2.030 -1.937 2.484; C -1.142 -1.078 -2.410; N 0.011 -1.092 -1.544; C 1.008 -2.039 -1.965; H -1.597 -2.074 -2.486; H -1.911 -0.399 -2.029; H -0.883 -0.752 -3.427; H 1.375 -1.815 -2.977; H 1.862 -2.028 -1.286; H 0.607 -3.062 -1.982; C -0.375 2.424 -1.699; N 0.064 1.844 -0.456; C 0.651 2.827 0.422; H -0.804 1.667 -2.356; H 0.458 2.899 -2.236; H -1.140 3.195 -1.532; H 1.518 3.315 -0.046; H -0.071 3.614 0.678; H 0.983 2.368 1.354; Si -2.253 -1.839 1.187; N -1.702 -0.237 0.897; Si -2.650 1.167 1.200; H -2.779 -1.994 2.572; H -1.110 -2.779 1.021; H -3.332 -2.260 0.248; H -3.870 0.790 1.974; H -1.908 2.183 1.994; H -3.111 1.818 -0.059"}}, {"species": "Ti(NMe2)3", "name": "tris(dimethylamido)titanium", "formula": "C6H18N3Ti", "spin": "doublet", "⟨S²⟩_in_ωB97M-V": 0.754, "starts_relaxed": {"by the learned potential": 32, "by DFT, until clearly higher": 1}, "in_PBE0-D3(BJ)": {"bonds_to_the_centre": [{"ligand": "NMe2", "count": 3, "distances_Å": {"Ti–N": 1.912}, "bond_order": 0.94, "relaxed_force_constant_N_per_m": 294, "ligand's_intrinsic_charge_e": -0.37}], "angles_degrees": {"N–Ti–N": [120]}, "centre's_charge_e": {"intrinsic": 1.12, "Bader": 1.73}, "centre's_intrinsic_spin_population": 1.11, "dipole_moment_D": 0.0, "highest_filled_level_eV": -4.65, "orbital_gap_eV": 4.0, "zero_point_energy_kJ_per_mol": 640.9, "entropy_at_298_K_J_per_mol_K": 517, "strongest_harmonic_infrared_bands_[cm⁻¹,km/mol]": [[599, 210], [991, 456], [1292, 172], [2966, 762], [3002, 274]], "atoms_Å": "Ti 0.000 0.000 0.000; C 2.470 1.646 0.042; N 1.031 1.610 0.056; C 0.455 2.928 0.118; H 2.889 0.636 0.031; H 2.859 2.181 -0.837; H 2.869 2.151 0.934; H 0.750 3.463 1.033; H -0.637 2.882 0.096; H 0.770 3.545 -0.736; C -2.789 -0.985 0.243; N -1.807 -0.005 0.630; C -2.342 0.972 1.542; H -2.372 -1.697 -0.473; H -3.659 -0.514 -0.237; H -3.162 -1.555 1.107; H -2.731 0.500 2.455; H -1.574 1.685 1.849; H -3.170 1.542 1.092; C 1.922 -1.640 -1.560; N 0.781 -1.607 -0.683; C 0.298 -2.927 -0.370; H 1.687 -2.147 -2.507; H 2.773 -2.170 -1.108; H 2.254 -0.629 -1.811; H -0.545 -2.882 0.324; H -0.036 -3.466 -1.269; H 1.077 -3.539 0.106"}}, {"species": "NSi2H6", "name": "disilylaminyl radical", "formula": "H6NSi2", "smiles": "[SiH3][N][SiH3]", "spin": "doublet", "⟨S²⟩_in_ωB97M-V": 0.754}], "notes_on_the_results": {"doubts": ["ωB97M-V's reaction energy is 35 kJ/mol below CCSD(T)'s 461 (both electronic), so the main value is unsure."]}, "run_times": ["search over shapes, conformers and spins, with the learned potential OrbMol-v2, 3 runs (9 to 37 atoms): 14 to 577 s each on 4 vCPUs (AMD EPYC).", "PBE0-D3(BJ) relaxations and vibrations, in the DFT code, 2 runs (28 to 37 atoms): 239 to 888 s each on 16 vCPUs (AMD EPYC).", "single points in four functionals, with PBE0's charges and bond orders, in the DFT code, 2 runs (28 to 37 atoms): 211 to 285 s each on 16 vCPUs (AMD EPYC).", "PBE0-D3(BJ) relaxations and vibrations, in the DFT code (9 atoms): 34 s on 4 vCPUs (AMD EPYC).", "single points in four functionals, with PBE0's charges and bond orders, in the DFT code (9 atoms): 33 s on 4 vCPUs (AMD EPYC).", "CCSD(T) in a triple-zeta basis, and MP2 in a quadruple-zeta one, in the DFT code, 2 runs (28 to 37 atoms): 96 to 116 s each on one H200.", "CCSD(T) in a triple-zeta basis, and MP2 in a quadruple-zeta one, in the DFT code (9 atoms): 49 s on 8 vCPUs (AMD EPYC).", "PBE0-D3(BJ) single points of the two unrelaxed fragments, in the DFT code (28 atoms): 31 s on 8 vCPUs (AMD EPYC)."]}